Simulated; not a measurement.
{"material": "amorphous Al₂Hf₂O₇ on 4H-SiC", "family": "amorphous insulators on GaN and silicon carbide", "design": {"channel": "4H-SiC", "host": "Hf", "guest": "Al", "share": 0.5, "nitrogen": 0}, "what": "one periodic stack of amorphous Al₂Hf₂O₇ and 4H-SiC(0001), with two interfaces", "formula": "Al18Hf18C120H24O75Si120", "method": "Quenched from the melt with the learned potential PET-MAD, and partly relaxed in r²SCAN with the channel's inner planes held. The barriers use this stack's line-up, HSE06 edges for the channel, and dielectric-dependent PBE0 edges for the vibrating glass. The channel is two mirrored halves, whose backs are capped with hydrogen and face each other across a gap.", "check_against_measurements": {"summary": "Barriers for holes were compared with 18 photoemission values from three groups, mostly of simple oxides on GaN. A change of insulator within one group's values was 0.63 eV off, against 1.03 eV for predicting no change, but among the metal oxides alone it was hardly better than predicting no change. Barriers for electrons failed the same check (1.6 eV off, no better than no change), and oxynitrides, the interface's own dipole and the other properties are unchecked.", "properties": {"barrier for holes": {"bar": "missed, with an error in a change of 0.63 eV, where 0.5 was allowed and predicting no change gives 1.03", "least_change_taken_as_resolved": "0.65 eV"}}, "failed": {"barrier for electrons": "an error in a change of 1.63 eV, against a bar of 0.50 and 1.60 for predicting no change"}}, "known_limit": "Against 12 measured cases on GaN and SiC, ten of this method's conduction edges were within about 0.8 eV, as often high as low. MgO's was about 3 eV too low, and that of an oxide of Al and Ti 1.5 eV too high. So a change in the barrier for electrons between insulators was no better than predicting none.", "caveats": ["By our own rule, a cell is partly crystallised if its cations' strongest Bragg peak is over half a perfect crystal's. Glassy ones have 0.15 to 0.4 of it, and some lie between.", "The hybrid's gaps of these glasses can miss those of real films by about 2 eV either way. Silica's is 9.9 eV against a measured 8.9 (Afanas'ev and Stesmans, 2000), and MgO's barriers on GaN are 2.3 eV for holes and 0.1 for electrons, against a measured 1.2 and 2.8 (Supardan and colleagues, 2019)."], "against_photoemission": "In this design's mean, the insulator's conduction edge over the channel's valence edge is within 0.1 eV of one group's measured value, and the barrier for holes is 0.73 eV above one group's measured value.", "quench_ps": 13.8, "partly_crystallised": false, "strongest_bragg_peak_of_the_cations": 0.262, "barriers_ev": {"electrons": 0.948, "holes": 2.557}, "r2scan_gap_at_one_k_point_ev": 2.951, "largest_force_left_ev_angstrom": 0.083, "structure_from_learned_potential": {"lattice_angstrom": [[9.228, 5.328, 0.0], [-9.228, 5.328, 0.0], [0.0, 0.0, 43.706]], "sites_fractional": [["Si", 0.9931, 0.5005, 0.6282], ["Si", 0.1702, 0.8344, 0.6291], ["Si", 0.001, 0.0043, 0.627], ["Si", 0.1687, 0.3355, 0.6271], ["Si", 0.3279, 0.6641, 0.6273], ["Si", 0.3319, 0.1717, 0.6255], ["Si", 0.4976, 0.5075, 0.6268], ["Si", 0.6682, 0.8424, 0.627], ["Si", 0.4993, 0.0087, 0.6289], ["Si", 0.6656, 0.3391, 0.6261], ["Si", 0.8277, 0.6699, 0.6253], ["Si", 0.8361, 0.1714, 0.6275], ["C", 0.1622, 0.6658, 0.6134], ["C", 0.3324, 0.0034, 0.613], ["C", 0.1655, 0.169, 0.612], ["C", 0.331, 0.5011, 0.6118], ["C", 0.4971, 0.8376, 0.6148], ["C", 0.4992, 0.3392, 0.6123], ["C", 0.6636, 0.6735, 0.6118], ["C", 0.8349, 0.0053, 0.6125], ["C", 0.6687, 0.1712, 0.6133], ["C", 0.8314, 0.5036, 0.612], ["C", 0.0015, 0.8363, 0.6141], ["C", 0.0011, 0.3376, 0.6138], ["Si", 0.1655, 0.6662, 0.5699], ["Si", 0.3331, 0.0001, 0.5697], ["Si", 0.1664, 0.167, 0.5691], ["Si", 0.3328, 0.5, 0.5691], ["Si", 0.4993, 0.8342, 0.5703], ["Si", 0.4999, 0.3345, 0.5692], ["Si", 0.6658, 0.6679, 0.5691], ["Si", 0.8336, 0.0009, 0.5694], ["Si", 0.667, 0.1671, 0.5698], ["Si", 0.8333, 0.5004, 0.5691], ["Si", 0.0009, 0.8341, 0.57], ["Si", 0.0003, 0.3344, 0.5698], ["C", 0.1667, 0.5, 0.5551], ["C", 0.3333, 0.8333, 0.5551], ["C", 0.1667, 1.0, 0.5551], ["C", 0.3333, 0.3333, 0.5551], ["C", 0.5, 0.6667, 0.5551], ["C", 0.5, 0.1667, 0.5551], ["C", 0.6667, 0.5, 0.5551], ["C", 0.8333, 0.8333, 0.5551], ["C", 0.6667, 1.0, 0.5551], ["C", 0.8333, 0.3333, 0.5551], ["C", 0.0, 0.6667, 0.5551], ["C", 0.0, 0.1667, 0.5551], ["Si", 0.1667, 0.5, 0.5118], ["Si", 0.3333, 0.8333, 0.5118], ["Si", 0.1667, 1.0, 0.5118], ["Si", 0.3333, 0.3333, 0.5118], ["Si", 0.5, 0.6667, 0.5118], ["Si", 0.5, 0.1667, 0.5118], ["Si", 0.6667, 0.5, 0.5118], ["Si", 0.8333, 0.8333, 0.5118], ["Si", 0.6667, 1.0, 0.5118], ["Si", 0.8333, 0.3333, 0.5118], ["Si", 0.0, 0.6667, 0.5118], ["Si", 0.0, 0.1667, 0.5118], ["C", 0.1667, 0.6667, 0.4974], ["C", 0.3333, 0.0, 0.4974], ["C", 0.1667, 0.1667, 0.4974], ["C", 0.3333, 0.5, 0.4974], ["C", 0.5, 0.8333, 0.4974], ["C", 0.5, 0.3333, 0.4974], ["C", 0.6667, 0.6667, 0.4974], ["C", 0.8333, 0.0, 0.4974], ["C", 0.6667, 0.1667, 0.4974], ["C", 0.8333, 0.5, 0.4974], ["C", 0.0, 0.8333, 0.4974], ["C", 0.0, 0.3333, 0.4974], ["Si", 0.1667, 0.6667, 0.4542], ["Si", 0.3333, 0.0, 0.4542], ["Si", 0.1667, 0.1667, 0.4542], ["Si", 0.3333, 0.5, 0.4542], ["Si", 0.5, 0.8333, 0.4542], ["Si", 0.5, 0.3333, 0.4542], ["Si", 0.6667, 0.6667, 0.4542], ["Si", 0.8333, 0.0, 0.4542], ["Si", 0.6667, 0.1667, 0.4542], ["Si", 0.8333, 0.5, 0.4542], ["Si", 0.0, 0.8333, 0.4542], ["Si", 0.0, 0.3333, 0.4542], ["C", 1.0, 0.5, 0.4399], ["C", 0.1667, 0.8333, 0.4399], ["C", 0.0, 0.0, 0.4399], ["C", 0.1667, 0.3333, 0.4399], ["C", 0.3333, 0.6667, 0.4399], ["C", 0.3333, 0.1667, 0.4399], ["C", 0.5, 0.5, 0.4399], ["C", 0.6667, 0.8333, 0.4399], ["C", 0.5, 1.0, 0.4399], ["C", 0.6667, 0.3333, 0.4399], ["C", 0.8333, 0.6667, 0.4399], ["C", 0.8333, 0.1667, 0.4399], ["Si", 1.0, 0.5, 0.3966], ["Si", 0.1667, 0.8333, 0.3966], ["Si", 0.0, 0.0, 0.3966], ["Si", 0.1667, 0.3333, 0.3966], ["Si", 0.3333, 0.6667, 0.3966], ["Si", 0.3333, 0.1667, 0.3966], ["Si", 0.5, 0.5, 0.3966], ["Si", 0.6667, 0.8333, 0.3966], ["Si", 0.5, 1.0, 0.3966], ["Si", 0.6667, 0.3333, 0.3966], ["Si", 0.8333, 0.6667, 0.3966], ["Si", 0.8333, 0.1667, 0.3966], ["C", 0.1667, 0.6667, 0.3821], ["C", 0.3333, 0.0, 0.3821], ["C", 0.1667, 0.1667, 0.3821], ["C", 0.3333, 0.5, 0.3821], ["C", 0.5, 0.8333, 0.3821], ["C", 0.5, 0.3333, 0.3821], ["C", 0.6667, 0.6667, 0.3821], ["C", 0.8333, 0.0, 0.3821], ["C", 0.6667, 0.1667, 0.3821], ["C", 0.8333, 0.5, 0.3821], ["C", 0.0, 0.8333, 0.3821], ["C", 0.0, 0.3333, 0.3821], ["H", 0.1667, 0.6667, 0.3577], ["H", 0.3333, 0.0, 0.3577], ["H", 0.1667, 0.1667, 0.3577], ["H", 0.3333, 0.5, 0.3577], ["H", 0.5, 0.8333, 0.3577], ["H", 0.5, 0.3333, 0.3577], ["H", 0.6667, 0.6667, 0.3577], ["H", 0.8333, 0.0, 0.3577], ["H", 0.6667, 0.1667, 0.3577], ["H", 0.8333, 0.5, 0.3577], ["H", 0.0, 0.8333, 0.3577], ["H", 0.0, 0.3333, 0.3577], ["Si", 0.9963, 0.498, 0.9986], ["Si", 0.1656, 0.834, 0.0004], ["Si", 0.0029, 0.0023, 0.0002], ["Si", 0.1671, 0.3359, 0.9976], ["Si", 0.3322, 0.6646, 0.998], ["Si", 0.3357, 0.1634, 0.0001], ["Si", 0.4972, 0.4973, 0.9996], ["Si", 0.6648, 0.8329, 0.0004], ["Si", 0.5032, 0.0018, 0.001], ["Si", 0.6632, 0.3334, 0.0007], ["Si", 0.8317, 0.6673, 1.0], ["Si", 0.8295, 0.1638, 0.0004], ["C", 0.1648, 0.6644, 0.0128], ["C", 0.3345, 0.9986, 0.015], ["C", 0.1696, 0.1695, 0.0128], ["C", 0.3321, 0.4999, 0.0136], ["C", 0.4979, 0.8319, 0.0137], ["C", 0.4983, 0.3323, 0.0146], ["C", 0.6638, 0.6652, 0.0141], ["C", 0.8333, 0.9999, 0.0143], ["C", 0.6668, 0.1682, 0.0152], ["C", 0.8318, 0.5002, 0.014], ["C", 0.9993, 0.8339, 0.0146], ["C", 0.9987, 0.3318, 0.0131], ["Si", 0.1663, 0.6659, 0.0569], ["Si", 0.3336, 0.9999, 0.0579], ["Si", 0.1674, 0.1676, 0.057], ["Si", 0.333, 0.5, 0.0571], ["Si", 0.4991, 0.8325, 0.0574], ["Si", 0.4997, 0.3332, 0.0577], ["Si", 0.6659, 0.6663, 0.0574], ["Si", 0.8335, 0.0001, 0.0576], ["Si", 0.6668, 0.1671, 0.058], ["Si", 0.8333, 0.5002, 0.0574], ["Si", 0.9998, 0.8334, 0.0576], ["Si", 0.0001, 0.3332, 0.057], ["C", 0.1667, 0.5, 0.0719], ["C", 0.3333, 0.8333, 0.0719], ["C", 0.1667, 1.0, 0.0719], ["C", 0.3333, 0.3333, 0.0719], ["C", 0.5, 0.6667, 0.0719], ["C", 0.5, 0.1667, 0.0719], ["C", 0.6667, 0.5, 0.0719], ["C", 0.8333, 0.8333, 0.0719], ["C", 0.6667, 1.0, 0.0719], ["C", 0.8333, 0.3333, 0.0719], ["C", 0.0, 0.6667, 0.0719], ["C", 0.0, 0.1667, 0.0719], ["Si", 0.1667, 0.5, 0.1152], ["Si", 0.3333, 0.8333, 0.1152], ["Si", 0.1667, 1.0, 0.1152], ["Si", 0.3333, 0.3333, 0.1152], ["Si", 0.5, 0.6667, 0.1152], ["Si", 0.5, 0.1667, 0.1152], ["Si", 0.6667, 0.5, 0.1152], ["Si", 0.8333, 0.8333, 0.1152], ["Si", 0.6667, 1.0, 0.1152], ["Si", 0.8333, 0.3333, 0.1152], ["Si", 0.0, 0.6667, 0.1152], ["Si", 0.0, 0.1667, 0.1152], ["C", 0.1667, 0.6667, 0.1296], ["C", 0.3333, 0.0, 0.1296], ["C", 0.1667, 0.1667, 0.1296], ["C", 0.3333, 0.5, 0.1296], ["C", 0.5, 0.8333, 0.1296], ["C", 0.5, 0.3333, 0.1296], ["C", 0.6667, 0.6667, 0.1296], ["C", 0.8333, 0.0, 0.1296], ["C", 0.6667, 0.1667, 0.1296], ["C", 0.8333, 0.5, 0.1296], ["C", 0.0, 0.8333, 0.1296], ["C", 0.0, 0.3333, 0.1296], ["Si", 0.1667, 0.6667, 0.1728], ["Si", 0.3333, 0.0, 0.1728], ["Si", 0.1667, 0.1667, 0.1728], ["Si", 0.3333, 0.5, 0.1728], ["Si", 0.5, 0.8333, 0.1728], ["Si", 0.5, 0.3333, 0.1728], ["Si", 0.6667, 0.6667, 0.1728], ["Si", 0.8333, 0.0, 0.1728], ["Si", 0.6667, 0.1667, 0.1728], ["Si", 0.8333, 0.5, 0.1728], ["Si", 0.0, 0.8333, 0.1728], ["Si", 0.0, 0.3333, 0.1728], ["C", 1.0, 0.5, 0.1871], ["C", 0.1667, 0.8333, 0.1871], ["C", 0.0, 0.0, 0.1871], ["C", 0.1667, 0.3333, 0.1871], ["C", 0.3333, 0.6667, 0.1871], ["C", 0.3333, 0.1667, 0.1871], ["C", 0.5, 0.5, 0.1871], ["C", 0.6667, 0.8333, 0.1871], ["C", 0.5, 1.0, 0.1871], ["C", 0.6667, 0.3333, 0.1871], ["C", 0.8333, 0.6667, 0.1871], ["C", 0.8333, 0.1667, 0.1871], ["Si", 1.0, 0.5, 0.2304], ["Si", 0.1667, 0.8333, 0.2304], ["Si", 0.0, 0.0, 0.2304], ["Si", 0.1667, 0.3333, 0.2304], ["Si", 0.3333, 0.6667, 0.2304], ["Si", 0.3333, 0.1667, 0.2304], ["Si", 0.5, 0.5, 0.2304], ["Si", 0.6667, 0.8333, 0.2304], ["Si", 0.5, 1.0, 0.2304], ["Si", 0.6667, 0.3333, 0.2304], ["Si", 0.8333, 0.6667, 0.2304], ["Si", 0.8333, 0.1667, 0.2304], ["C", 0.1667, 0.6667, 0.2449], ["C", 0.3333, 0.0, 0.2449], ["C", 0.1667, 0.1667, 0.2449], ["C", 0.3333, 0.5, 0.2449], ["C", 0.5, 0.8333, 0.2449], ["C", 0.5, 0.3333, 0.2449], ["C", 0.6667, 0.6667, 0.2449], ["C", 0.8333, 0.0, 0.2449], ["C", 0.6667, 0.1667, 0.2449], ["C", 0.8333, 0.5, 0.2449], ["C", 0.0, 0.8333, 0.2449], ["C", 0.0, 0.3333, 0.2449], ["H", 0.1667, 0.6667, 0.2693], ["H", 0.3333, 0.0, 0.2693], ["H", 0.1667, 0.1667, 0.2693], ["H", 0.3333, 0.5, 0.2693], ["H", 0.5, 0.8333, 0.2693], ["H", 0.5, 0.3333, 0.2693], ["H", 0.6667, 0.6667, 0.2693], ["H", 0.8333, 0.0, 0.2693], ["H", 0.6667, 0.1667, 0.2693], ["H", 0.8333, 0.5, 0.2693], ["H", 0.0, 0.8333, 0.2693], ["H", 0.0, 0.3333, 0.2693], ["O", 0.3109, 0.6388, 0.6639], ["Hf", 0.8937, 0.3439, 0.8712], ["O", 0.9792, 0.706, 0.7066], ["Hf", 0.3224, 0.7648, 0.7625], ["O", 0.2847, 0.5652, 0.783], ["Al", 0.8491, 0.018, 0.6891], ["O", 0.6375, 0.6188, 0.863], ["O", 0.5265, 0.8037, 0.7757], ["O", 0.6625, 0.3305, 0.9624], ["O", 0.9072, 0.5524, 0.8814], ["O", 0.4018, 0.278, 0.8524], ["O", 0.2371, 0.6562, 0.7202], ["Hf", 0.4946, 0.5922, 0.7754], ["O", 0.7741, 0.9619, 0.9097], ["O", 0.3367, 0.1843, 0.6636], ["O", 0.087, 0.4742, 0.8987], ["Hf", 0.4114, 0.4733, 0.8607], ["Hf", 0.0065, 0.8931, 0.7271], ["O", 0.5767, 0.8451, 0.8464], ["O", 0.8047, 0.8585, 0.7133], ["O", 0.3297, 0.6546, 0.9602], ["O", 0.3789, 0.6291, 0.8842], ["O", 0.0012, 0.0013, 0.9625], ["O", 0.7037, 0.3158, 0.772], ["O", 0.6186, 0.0606, 0.8029], ["Hf", 0.7443, 0.8459, 0.87], ["O", 0.9866, 0.8974, 0.7706], ["O", 0.846, 0.7631, 0.8987], ["Al", 0.756, 0.5775, 0.8863], ["O", 0.7928, 0.1435, 0.8552], ["O", 0.4927, 0.5271, 0.664], ["O", 0.6987, 0.5512, 0.7126], ["O", 0.6905, 0.863, 0.6648], ["O", 0.8547, 0.92, 0.8333], ["Al", 0.4978, 0.1919, 0.6801], ["O", 0.6565, 0.3408, 0.6639], ["O", 0.1746, 0.8497, 0.9635], ["O", 0.1716, 0.3519, 0.9599], ["Hf", 0.2745, 0.5057, 0.6991], ["O", 0.2119, 0.0233, 0.8348], ["Al", 0.4031, 0.2984, 0.7396], ["Hf", 0.2532, 0.5037, 0.9274], ["O", 0.8013, 0.6549, 0.662], ["O", 0.025, 0.4577, 0.8334], ["O", 0.3456, 0.3931, 0.9061], ["O", 0.9579, 0.4825, 0.6661], ["Hf", 0.3409, 0.9591, 0.9359], ["O", 0.516, 0.0099, 0.9631], ["Hf", 0.8754, 0.462, 0.8027], ["Hf", 0.0008, 0.2302, 0.7499], ["Hf", 0.7023, 0.9184, 0.8043], ["O", 0.4694, 0.0426, 0.855], ["O", 0.4887, 0.479, 0.9621], ["Hf", 0.2815, 0.232, 0.8109], ["O", 0.9611, 0.6983, 0.8199], ["O", 0.2409, 0.7743, 0.9102], ["O", 0.3531, 0.1546, 0.9625], ["Al", 0.8362, 0.5457, 0.6885], ["O", 0.4707, 0.6205, 0.7243], ["O", 0.8088, 0.1645, 0.9621], ["O", 0.0611, 0.3762, 0.7145], ["O", 0.5435, 0.4454, 0.7571], ["Al", 0.3315, 0.0378, 0.7395], ["O", 0.9755, 0.4789, 0.9611], ["O", 0.1436, 0.2656, 0.7846], ["O", 0.698, 0.7244, 0.7918], ["O", 0.7969, 0.1542, 0.7209], ["O", 0.4633, 0.9828, 0.7467], ["Al", 0.3497, 0.1044, 0.865], ["O", 0.442, 0.4541, 0.8109], ["Al", 0.7161, 0.4542, 0.7446], ["O", 0.85, 0.1725, 0.666], ["O", 0.5159, 0.9524, 0.9095], ["Al", 0.0969, 0.645, 0.8875], ["Al", 0.8178, 0.3323, 0.9468], ["O", 0.7757, 0.2423, 0.9115], ["Hf", 0.4095, 0.8294, 0.8739], ["O", 0.1789, 0.3265, 0.6647], ["Al", 0.8724, 0.7423, 0.7911], ["Al", 0.8909, 0.3191, 0.6956], ["Hf", 0.8396, 0.8474, 0.9404], ["Al", 0.139, 0.4214, 0.8065], ["O", 0.3487, 0.1082, 0.9053], ["O", 0.8427, 0.586, 0.7704], ["O", 0.0124, 0.1058, 0.7156], ["Hf", 0.6366, 0.6763, 0.6943], ["O", 0.7381, 0.3397, 0.8378], ["O", 0.5021, 0.0407, 0.6656], ["O", 0.1894, 0.8283, 0.6656], ["O", 0.2009, 0.7592, 0.8561], ["O", 0.6739, 0.8438, 0.9628], ["O", 0.6302, 0.4251, 0.9053], ["Al", 0.1781, 0.1755, 0.6889], ["Hf", 0.665, 0.1235, 0.7582], ["O", 0.2479, 0.8195, 0.796], ["O", 0.2894, 0.3287, 0.7165], ["Al", 0.1484, 0.8319, 0.8254], ["O", 0.8243, 0.0699, 0.7728], ["O", 0.2131, 0.3649, 0.8385], ["Hf", 0.4646, 0.3285, 0.9318], ["O", 0.1994, 0.852, 0.7379], ["O", 0.2073, 0.0524, 0.7128], ["O", 0.007, 0.0239, 0.6647], ["O", 0.484, 0.2092, 0.7197], ["Al", 0.6419, 0.1434, 0.8381], ["O", 0.8131, 0.4077, 0.7156], ["Al", 0.6868, 0.0489, 0.9293], ["O", 0.3299, 0.1628, 0.7694], ["O", 0.8284, 0.6799, 0.9627], ["O", 0.9861, 0.3859, 0.7788], ["Al", 0.1609, 0.7511, 0.7022]]}, "structure_after_r2scan": {"lattice_angstrom": [[9.228, 5.328, 0.0], [-9.228, 5.328, 0.0], [0.0, 0.0, 43.706]], "sites_fractional": [["Si", 0.9952, 0.4983, 0.6278], ["Si", 0.1717, 0.8325, 0.6291], ["Si", 0.003, 0.0026, 0.6268], ["Si", 0.1708, 0.3335, 0.6271], ["Si", 0.3288, 0.6626, 0.6273], ["Si", 0.3337, 0.1698, 0.6254], ["Si", 0.4985, 0.5059, 0.6271], ["Si", 0.6705, 0.8408, 0.6274], ["Si", 0.5008, 0.0063, 0.6288], ["Si", 0.6673, 0.3377, 0.626], ["Si", 0.8301, 0.6678, 0.6256], ["Si", 0.838, 0.1695, 0.6273], ["C", 0.1636, 0.6646, 0.6132], ["C", 0.3337, 0.0017, 0.613], ["C", 0.1673, 0.1674, 0.612], ["C", 0.3326, 0.5001, 0.6119], ["C", 0.4989, 0.8358, 0.6151], ["C", 0.5005, 0.338, 0.6125], ["C", 0.6657, 0.6717, 0.6124], ["C", 0.8363, 0.0036, 0.6126], ["C", 0.6703, 0.1697, 0.6133], ["C", 0.8332, 0.5021, 0.612], ["C", 0.0026, 0.8345, 0.6142], ["C", 0.0031, 0.3359, 0.6137], ["Si", 0.1656, 0.6659, 0.5699], ["Si", 0.3332, 0.9998, 0.5698], ["Si", 0.1667, 0.1667, 0.5691], ["Si", 0.333, 0.4997, 0.5692], ["Si", 0.4996, 0.8338, 0.5704], ["Si", 0.5001, 0.3345, 0.5693], ["Si", 0.666, 0.6676, 0.5694], ["Si", 0.8337, 0.0006, 0.5694], ["Si", 0.6673, 0.1669, 0.5698], ["Si", 0.8335, 0.5002, 0.5691], ["Si", 0.001, 0.8337, 0.5701], ["Si", 0.0008, 0.3341, 0.5698], ["C", 0.1667, 0.5, 0.5551], ["C", 0.3333, 0.8333, 0.5551], ["C", 0.1667, 1.0, 0.5551], ["C", 0.3333, 0.3333, 0.5551], ["C", 0.5, 0.6667, 0.5551], ["C", 0.5, 0.1667, 0.5551], ["C", 0.6667, 0.5, 0.5551], ["C", 0.8333, 0.8333, 0.5551], ["C", 0.6667, 1.0, 0.5551], ["C", 0.8333, 0.3333, 0.5551], ["C", 0.0, 0.6667, 0.5551], ["C", 0.0, 0.1667, 0.5551], ["Si", 0.1667, 0.5, 0.5118], ["Si", 0.3333, 0.8333, 0.5118], ["Si", 0.1667, 1.0, 0.5118], ["Si", 0.3333, 0.3333, 0.5118], ["Si", 0.5, 0.6667, 0.5118], ["Si", 0.5, 0.1667, 0.5118], ["Si", 0.6667, 0.5, 0.5118], ["Si", 0.8333, 0.8333, 0.5118], ["Si", 0.6667, 1.0, 0.5118], ["Si", 0.8333, 0.3333, 0.5118], ["Si", 0.0, 0.6667, 0.5118], ["Si", 0.0, 0.1667, 0.5118], ["C", 0.1667, 0.6667, 0.4974], ["C", 0.3333, 0.0, 0.4974], ["C", 0.1667, 0.1667, 0.4974], ["C", 0.3333, 0.5, 0.4974], ["C", 0.5, 0.8333, 0.4974], ["C", 0.5, 0.3333, 0.4974], ["C", 0.6667, 0.6667, 0.4974], ["C", 0.8333, 0.0, 0.4974], ["C", 0.6667, 0.1667, 0.4974], ["C", 0.8333, 0.5, 0.4974], ["C", 0.0, 0.8333, 0.4974], ["C", 0.0, 0.3333, 0.4974], ["Si", 0.1667, 0.6667, 0.4542], ["Si", 0.3333, 0.0, 0.4542], ["Si", 0.1667, 0.1667, 0.4542], ["Si", 0.3333, 0.5, 0.4542], ["Si", 0.5, 0.8333, 0.4542], ["Si", 0.5, 0.3333, 0.4542], ["Si", 0.6667, 0.6667, 0.4542], ["Si", 0.8333, 0.0, 0.4542], ["Si", 0.6667, 0.1667, 0.4542], ["Si", 0.8333, 0.5, 0.4542], ["Si", 0.0, 0.8333, 0.4542], ["Si", 0.0, 0.3333, 0.4542], ["C", 1.0, 0.5, 0.4399], ["C", 0.1667, 0.8333, 0.4399], ["C", 0.0, 0.0, 0.4399], ["C", 0.1667, 0.3333, 0.4399], ["C", 0.3333, 0.6667, 0.4399], ["C", 0.3333, 0.1667, 0.4399], ["C", 0.5, 0.5, 0.4399], ["C", 0.6667, 0.8333, 0.4399], ["C", 0.5, 1.0, 0.4399], ["C", 0.6667, 0.3333, 0.4399], ["C", 0.8333, 0.6667, 0.4399], ["C", 0.8333, 0.1667, 0.4399], ["Si", 1.0, 0.5, 0.3966], ["Si", 0.1667, 0.8333, 0.3966], ["Si", 0.0, 0.0, 0.3966], ["Si", 0.1667, 0.3333, 0.3966], ["Si", 0.3333, 0.6667, 0.3966], ["Si", 0.3333, 0.1667, 0.3966], ["Si", 0.5, 0.5, 0.3966], ["Si", 0.6667, 0.8333, 0.3966], ["Si", 0.5, 1.0, 0.3966], ["Si", 0.6667, 0.3333, 0.3966], ["Si", 0.8333, 0.6667, 0.3966], ["Si", 0.8333, 0.1667, 0.3966], ["C", 0.1667, 0.6667, 0.3821], ["C", 0.3333, 0.0, 0.3821], ["C", 0.1667, 0.1667, 0.3821], ["C", 0.3333, 0.5, 0.3821], ["C", 0.5, 0.8333, 0.3821], ["C", 0.5, 0.3333, 0.3821], ["C", 0.6667, 0.6667, 0.3821], ["C", 0.8333, 0.0, 0.3821], ["C", 0.6667, 0.1667, 0.3821], ["C", 0.8333, 0.5, 0.3821], ["C", 0.0, 0.8333, 0.3821], ["C", 0.0, 0.3333, 0.3821], ["H", 0.1667, 0.6667, 0.3577], ["H", 0.3333, 0.0, 0.3577], ["H", 0.1667, 0.1667, 0.3577], ["H", 0.3333, 0.5, 0.3577], ["H", 0.5, 0.8333, 0.3577], ["H", 0.5, 0.3333, 0.3577], ["H", 0.6667, 0.6667, 0.3577], ["H", 0.8333, 0.0, 0.3577], ["H", 0.6667, 0.1667, 0.3577], ["H", 0.8333, 0.5, 0.3577], ["H", 0.0, 0.8333, 0.3577], ["H", 0.0, 0.3333, 0.3577], ["Si", 0.9962, 0.4961, 0.9987], ["Si", 0.1662, 0.8324, 0.0002], ["Si", 0.0024, 0.9998, 0.0004], ["Si", 0.1668, 0.3333, 0.9978], ["Si", 0.3331, 0.6627, 0.9983], ["Si", 0.3355, 0.1615, 0.9999], ["Si", 0.4966, 0.4951, 0.9992], ["Si", 0.6656, 0.8306, 1.0], ["Si", 0.5004, 0.9982, 0.0022], ["Si", 0.6637, 0.3306, 0.001], ["Si", 0.8317, 0.6644, 0.0004], ["Si", 0.8284, 0.161, 0.0002], ["C", 0.1651, 0.663, 0.0127], ["C", 0.3328, 0.9969, 0.0155], ["C", 0.1692, 0.1673, 0.0129], ["C", 0.332, 0.4975, 0.0137], ["C", 0.4988, 0.8294, 0.014], ["C", 0.4987, 0.3308, 0.0144], ["C", 0.6634, 0.6628, 0.0139], ["C", 0.8332, 0.9982, 0.0142], ["C", 0.6665, 0.1658, 0.0153], ["C", 0.8319, 0.4979, 0.0142], ["C", 0.9995, 0.8318, 0.0146], ["C", 0.9982, 0.3294, 0.013], ["Si", 0.1663, 0.6656, 0.0568], ["Si", 0.333, 0.9995, 0.058], ["Si", 0.1674, 0.1672, 0.057], ["Si", 0.333, 0.4995, 0.0571], ["Si", 0.4994, 0.8318, 0.0574], ["Si", 0.4997, 0.333, 0.0576], ["Si", 0.6655, 0.6657, 0.0573], ["Si", 0.8333, 0.9999, 0.0575], ["Si", 0.6669, 0.1669, 0.0581], ["Si", 0.8332, 0.4998, 0.0575], ["Si", 1.0, 0.833, 0.0576], ["Si", 0.9999, 0.3326, 0.0569], ["C", 0.1667, 0.5, 0.0719], ["C", 0.3333, 0.8333, 0.0719], ["C", 0.1667, 1.0, 0.0719], ["C", 0.3333, 0.3333, 0.0719], ["C", 0.5, 0.6667, 0.0719], ["C", 0.5, 0.1667, 0.0719], ["C", 0.6667, 0.5, 0.0719], ["C", 0.8333, 0.8333, 0.0719], ["C", 0.6667, 1.0, 0.0719], ["C", 0.8333, 0.3333, 0.0719], ["C", 0.0, 0.6667, 0.0719], ["C", 0.0, 0.1667, 0.0719], ["Si", 0.1667, 0.5, 0.1152], ["Si", 0.3333, 0.8333, 0.1152], ["Si", 0.1667, 1.0, 0.1152], ["Si", 0.3333, 0.3333, 0.1152], ["Si", 0.5, 0.6667, 0.1152], ["Si", 0.5, 0.1667, 0.1152], ["Si", 0.6667, 0.5, 0.1152], ["Si", 0.8333, 0.8333, 0.1152], ["Si", 0.6667, 1.0, 0.1152], ["Si", 0.8333, 0.3333, 0.1152], ["Si", 0.0, 0.6667, 0.1152], ["Si", 0.0, 0.1667, 0.1152], ["C", 0.1667, 0.6667, 0.1296], ["C", 0.3333, 0.0, 0.1296], ["C", 0.1667, 0.1667, 0.1296], ["C", 0.3333, 0.5, 0.1296], ["C", 0.5, 0.8333, 0.1296], ["C", 0.5, 0.3333, 0.1296], ["C", 0.6667, 0.6667, 0.1296], ["C", 0.8333, 0.0, 0.1296], ["C", 0.6667, 0.1667, 0.1296], ["C", 0.8333, 0.5, 0.1296], ["C", 0.0, 0.8333, 0.1296], ["C", 0.0, 0.3333, 0.1296], ["Si", 0.1667, 0.6667, 0.1728], ["Si", 0.3333, 0.0, 0.1728], ["Si", 0.1667, 0.1667, 0.1728], ["Si", 0.3333, 0.5, 0.1728], ["Si", 0.5, 0.8333, 0.1728], ["Si", 0.5, 0.3333, 0.1728], ["Si", 0.6667, 0.6667, 0.1728], ["Si", 0.8333, 0.0, 0.1728], ["Si", 0.6667, 0.1667, 0.1728], ["Si", 0.8333, 0.5, 0.1728], ["Si", 0.0, 0.8333, 0.1728], ["Si", 0.0, 0.3333, 0.1728], ["C", 1.0, 0.5, 0.1871], ["C", 0.1667, 0.8333, 0.1871], ["C", 0.0, 0.0, 0.1871], ["C", 0.1667, 0.3333, 0.1871], ["C", 0.3333, 0.6667, 0.1871], ["C", 0.3333, 0.1667, 0.1871], ["C", 0.5, 0.5, 0.1871], ["C", 0.6667, 0.8333, 0.1871], ["C", 0.5, 1.0, 0.1871], ["C", 0.6667, 0.3333, 0.1871], ["C", 0.8333, 0.6667, 0.1871], ["C", 0.8333, 0.1667, 0.1871], ["Si", 1.0, 0.5, 0.2304], ["Si", 0.1667, 0.8333, 0.2304], ["Si", 0.0, 0.0, 0.2304], ["Si", 0.1667, 0.3333, 0.2304], ["Si", 0.3333, 0.6667, 0.2304], ["Si", 0.3333, 0.1667, 0.2304], ["Si", 0.5, 0.5, 0.2304], ["Si", 0.6667, 0.8333, 0.2304], ["Si", 0.5, 1.0, 0.2304], ["Si", 0.6667, 0.3333, 0.2304], ["Si", 0.8333, 0.6667, 0.2304], ["Si", 0.8333, 0.1667, 0.2304], ["C", 0.1667, 0.6667, 0.2449], ["C", 0.3333, 0.0, 0.2449], ["C", 0.1667, 0.1667, 0.2449], ["C", 0.3333, 0.5, 0.2449], ["C", 0.5, 0.8333, 0.2449], ["C", 0.5, 0.3333, 0.2449], ["C", 0.6667, 0.6667, 0.2449], ["C", 0.8333, 0.0, 0.2449], ["C", 0.6667, 0.1667, 0.2449], ["C", 0.8333, 0.5, 0.2449], ["C", 0.0, 0.8333, 0.2449], ["C", 0.0, 0.3333, 0.2449], ["H", 0.1667, 0.6667, 0.2693], ["H", 0.3333, 0.0, 0.2693], ["H", 0.1667, 0.1667, 0.2693], ["H", 0.3333, 0.5, 0.2693], ["H", 0.5, 0.8333, 0.2693], ["H", 0.5, 0.3333, 0.2693], ["H", 0.6667, 0.6667, 0.2693], ["H", 0.8333, 0.0, 0.2693], ["H", 0.6667, 0.1667, 0.2693], ["H", 0.8333, 0.5, 0.2693], ["H", 0.0, 0.8333, 0.2693], ["H", 0.0, 0.3333, 0.2693], ["O", 0.3094, 0.6359, 0.6639], ["Hf", 0.9224, 0.3459, 0.8703], ["O", 0.9893, 0.6966, 0.7072], ["Hf", 0.3405, 0.7627, 0.7617], ["O", 0.3039, 0.564, 0.7831], ["Al", 0.8565, 0.0161, 0.6898], ["O", 0.659, 0.6138, 0.8627], ["O", 0.5457, 0.803, 0.7753], ["O", 0.6632, 0.3261, 0.9625], ["O", 0.9304, 0.5513, 0.8814], ["O", 0.4232, 0.2772, 0.8522], ["O", 0.2503, 0.6513, 0.7202], ["Hf", 0.5117, 0.5898, 0.775], ["O", 0.7956, 0.9611, 0.9081], ["O", 0.3407, 0.1818, 0.6637], ["O", 0.1127, 0.4743, 0.8988], ["Hf", 0.4305, 0.4712, 0.8607], ["Hf", 0.0183, 0.8875, 0.7263], ["O", 0.6011, 0.8451, 0.8468], ["O", 0.8156, 0.8544, 0.7133], ["O", 0.3354, 0.6521, 0.9607], ["O", 0.4058, 0.6316, 0.885], ["O", 0.0008, 0.9974, 0.9628], ["O", 0.7193, 0.311, 0.7722], ["O", 0.6423, 0.0595, 0.8031], ["Hf", 0.7685, 0.8415, 0.8688], ["O", 0.0009, 0.8911, 0.7698], ["O", 0.8646, 0.7591, 0.8991], ["Al", 0.7775, 0.5743, 0.8864], ["O", 0.8188, 0.1439, 0.8554], ["O", 0.4932, 0.5259, 0.6646], ["O", 0.7094, 0.5479, 0.7133], ["O", 0.6957, 0.8598, 0.6653], ["O", 0.877, 0.9147, 0.832], ["Al", 0.5027, 0.1886, 0.6798], ["O", 0.6588, 0.3397, 0.6639], ["O", 0.1781, 0.8486, 0.9632], ["O", 0.1736, 0.3479, 0.96], ["Hf", 0.2876, 0.5028, 0.6982], ["O", 0.2343, 0.0196, 0.8355], ["Al", 0.4116, 0.293, 0.7395], ["Hf", 0.2756, 0.4999, 0.9286], ["O", 0.8066, 0.65, 0.6625], ["O", 0.0484, 0.4583, 0.8327], ["O", 0.3625, 0.3877, 0.9056], ["O", 0.9609, 0.4778, 0.6658], ["Hf", 0.3484, 0.9573, 0.9365], ["O", 0.5065, 0.002, 0.9651], ["Hf", 0.8945, 0.4599, 0.8022], ["Hf", 0.0215, 0.2302, 0.7496], ["Hf", 0.724, 0.9162, 0.8034], ["O", 0.4949, 0.0432, 0.8555], ["O", 0.4848, 0.4755, 0.9614], ["Hf", 0.3007, 0.2303, 0.8112], ["O", 0.9825, 0.6955, 0.8196], ["O", 0.2605, 0.777, 0.91], ["O", 0.3547, 0.1543, 0.9624], ["Al", 0.8434, 0.539, 0.6885], ["O", 0.4833, 0.6163, 0.7244], ["O", 0.8076, 0.161, 0.9616], ["O", 0.0713, 0.3733, 0.7139], ["O", 0.554, 0.4372, 0.7573], ["Al", 0.3445, 0.0337, 0.7392], ["O", 0.9741, 0.4762, 0.9614], ["O", 0.1631, 0.2643, 0.7844], ["O", 0.7151, 0.7195, 0.7917], ["O", 0.8095, 0.1462, 0.7203], ["O", 0.4789, 0.982, 0.747], ["Al", 0.3744, 0.105, 0.8649], ["O", 0.4606, 0.453, 0.8109], ["Al", 0.7264, 0.4478, 0.7449], ["O", 0.8558, 0.1698, 0.6657], ["O", 0.5377, 0.956, 0.9106], ["Al", 0.1209, 0.6435, 0.8873], ["Al", 0.8201, 0.3317, 0.9461], ["O", 0.797, 0.2466, 0.9104], ["Hf", 0.4344, 0.8313, 0.8748], ["O", 0.1853, 0.3228, 0.6647], ["Al", 0.8902, 0.7385, 0.7913], ["Al", 0.9002, 0.3141, 0.6953], ["Hf", 0.8455, 0.8407, 0.9405], ["Al", 0.159, 0.4189, 0.8059], ["O", 0.3724, 0.1127, 0.9052], ["O", 0.8547, 0.5801, 0.7706], ["O", 0.0234, 0.1001, 0.7156], ["Hf", 0.6488, 0.673, 0.6941], ["O", 0.7617, 0.3382, 0.8378], ["O", 0.5045, 0.0366, 0.6656], ["O", 0.1912, 0.8253, 0.6656], ["O", 0.2263, 0.7556, 0.8557], ["O", 0.6801, 0.8384, 0.9624], ["O", 0.6523, 0.4268, 0.9068], ["Al", 0.1851, 0.1705, 0.6887], ["Hf", 0.6815, 0.1199, 0.7582], ["O", 0.2659, 0.816, 0.7953], ["O", 0.2945, 0.3229, 0.7173], ["Al", 0.1703, 0.8282, 0.8255], ["O", 0.8448, 0.0699, 0.7723], ["O", 0.2314, 0.3609, 0.8384], ["Hf", 0.4802, 0.3251, 0.9321], ["O", 0.2149, 0.8479, 0.7369], ["O", 0.2181, 0.0489, 0.7129], ["O", 0.0122, 0.022, 0.6646], ["O", 0.4927, 0.2051, 0.7194], ["Al", 0.6669, 0.1423, 0.8384], ["O", 0.8181, 0.3979, 0.7154], ["Al", 0.7167, 0.0572, 0.9254], ["O", 0.3437, 0.1579, 0.7696], ["O", 0.8299, 0.6739, 0.9632], ["O", 0.0047, 0.3833, 0.7783], ["Al", 0.1718, 0.7438, 0.7016]]}, "definitions": "The barrier for holes is the channel's valence edge less the insulator's, and that for electrons is the insulator's conduction edge less the channel's. By our own rule, the glass's valence edge passes over one filled level for every 20 anions, which in oxides usually puts it 0.2 to 0.7 eV under the highest, and with nitrogen can put it further. Its conduction edge passes over up to as many empty levels that are spread over fewer than ten atoms.", "run_times": ["r²SCAN and HSE06 on the channel's crystal (8 atoms): 8 s on 16 vCPUs (Intel Xeon).", "melt, quench and vibrations of the glass with PET-MAD, 6 runs (110 atoms): 1,183 to 3,055 s each on 4 vCPUs (AMD EPYC, Intel Xeon).", "r²SCAN relaxation of the glass in the DFT code, 6 runs (110 atoms): 103 to 421 s each on 16 vCPUs (AMD EPYC, Intel Xeon).", "levels of the glass in the DFT code, once with HSE06 and twice with dielectric-dependent PBE0, 6 runs (110 atoms): 289 to 497 s each on 16 vCPUs (AMD EPYC).", "melt and quench of the insulator on the channel with PET-MAD, 10 runs (279 atoms): 923 to 3,108 s each on 16 vCPUs (AMD EPYC, Intel Xeon).", "r²SCAN relaxation of the stack in the DFT code, 10 runs (375 atoms): 205 to 587 s each on 16 vCPUs (AMD EPYC, Intel Xeon)."]}